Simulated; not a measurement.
{"formula": "ZnGa2SiAs4", "space_group": "I-42m", "property": "point defect", "of": {"defect": "Sn on Ga's site"}, "method": {"name": "DD-RSH-CAM supercell at one k-point, with the atoms held where r²SCAN left them after a search in PBEsol, and corrected for its size", "program": "VASP 6.6.1, with our DFT code for the band gap and the permittivities, and pydefect 0.10.1 for the correction", "known_error": "Seventeen donors' levels were 0.19 eV from measured ones on average, but the six deeper than 0.1 eV were 0.4 off and the worst 1.7."}, "notes": ["Charges from +1 to −1 were calculated, in a supercell of 48 atoms whose images lie 10.5 Å apart. There, at one mean-value k-point, away from Γ, VASP relaxed nine defect structures with PBEsol, and then, with r²SCAN, the best at each charge that the defect held. A relaxation stops, often at its first step in the second functional, once it is predicted to gain under 4 meV more in the first or 8 meV in the second, and that gain is counted. One that runs out of steps may have up to 50 meV left. The size correction (after Kumagai and Oba) uses a static permittivity of 13.1.", "Only the nearest neighbours are listed, so longer bonds may be left out.", "A shallow level's depth isn't the hybrid's own, since the model takes its mass and permittivity from the study in r²SCAN.", "The remaining notes are on the crystal's structure and ground state.", "The gap in r²SCAN is typically 20 to 30% too narrow, by our tests."], "values": {"host_band_gap_eV": 1.79, "stable_charges": [1, 0], "transition_levels": [{"charges": "+1/0", "above_valence_band_eV": 1.79, "below_conduction_band_eV": 0.0, "kind": "shallow donor"}]}, "structure": {"cell": {"a": 5.637, "c": 11.126}, "sites": [["Zn", "2a", 0, 0, 0], ["Ga", "4d", 0, 0.5, 0.25], ["Si", "2b", 0, 0, 0.5], ["As", "8i", 0.2435, 0.2435, 0.3781]], "relaxed_in": "r²SCAN", "starting_structure": "a calculated one from the Alexandria database"}, "ground_state": {"method": "r²SCAN", "program": "our DFT code", "energy_above_hull_meV_per_atom": 1, "magnetic_order": "none"}, "notes_on_the_results": {"notes": ["VASP then ran DD-RSH-CAM on three of the defect's structures and on the perfect cell, with the atoms held. Those are the states that were stable in r²SCAN or might become so, and the hybrid hasn't tested any other charge. The valence-band top is the perfect cell's highest level, moved by r²SCAN's step from its k-point to the true top, and the gap of 1.8 eV is DD-RSH-CAM's by our DFT code. DD-RSH-CAM's share of exact exchange falls from 100% at short range to 9% at long range, which is the inverse of the crystal's electronic permittivity, and is half way between at 0.4 Å.", "As the Fermi level rises through the gap, the defect's charge goes from +1 to 0. (+1/0) is shallow: no deeper state of its electron was found, and a hydrogen-like model with a calculated band mass of 0.1 free-electron masses binds it by under 0.01 eV. No negative state was found to be stable in the gap (though the crossing (+1/−1) lies only 0.08 eV inside the conduction band).", "Counting from the valence-band top, the study from r²SCAN's energies, in HSE06's gap of 1.7 eV, has (+1/0) at 1.66 eV. That puts (+1/0) 0.02 eV below HSE06's conduction-band bottom.", "At a charge of +1, it has 4 As at 2.60 Å, where Ga had 4 As at 2.45 Å."]}, "run_times": {"this_property": ["Our DFT code, r²SCAN DFPT permittivity and Born charges with their ground state (8 atoms, 147 k-points, 8×8×8 k-mesh for the density and further k-points of its own for the field's response): 34 s on 16 vCPUs (AMD EPYC).", "Our DFT code, RPA@r²SCAN dielectric matrix at one q-point with its ground state (8 atoms, 4 k-points, 737 empty bands, 150 eV screening cutoff): 16 s on 16 vCPUs (AMD EPYC).", "Our DFT code, DD-RSH-CAM single point (8 atoms, 5×5×5 k-mesh): 48 s on 16 vCPUs (AMD EPYC).", "Our DFT code, DD-RSH-CAM's screened stand-in single point with band energies (8 atoms, 5×5×5 k-mesh, bands at 3 k-points): 87 s on 16 vCPUs (AMD EPYC).", "Our DFT code, r²SCAN single point (8 atoms, 75 k-points): 11 s on 4 vCPUs (AMD EPYC).", "Our DFT code, HSE06 single point with band energies (8 atoms, 5×5×5 k-mesh, bands at 3 k-points): 82 s on 16 vCPUs (AMD EPYC).", "Our DFT code, r²SCAN single point with band energies (8 atoms, 5×5×5 k-mesh, bands at 4 k-points): 11 s on 4 vCPUs (AMD EPYC).", "Our DFT code, r²SCAN DFPT Γ-point phonons, permittivity and Born charges with their ground state (8 atoms, 147 k-points, 8×8×8 k-mesh for the density and further k-points of its own for the field's response): 42 s on 16 vCPUs (AMD EPYC).", "pydefect, finite-size charge corrections, 14 runs: 2 to 13 s each on 4 vCPUs, summing to 54 s.", "Its runs, timed or not, include those on the perfect crystal, and the semilocal search for the defect's structures."]}}